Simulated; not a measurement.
{"formula": "BaIn2As2", "space_group": "P2_1/m", "property": "electric field gradients and quadrupole couplings", "method": {"name": "r²SCAN+rVV10", "program": "dft", "known_error": "In our tests on 74 crystals, 83 quadrupole couplings of various elements lay typically 10% from the measured ones, and within 25% four times in five, though small ones can be far off."}, "notes": ["The gradients are for atoms at rest. Vzz is the tensor's principal value of largest size. A coupling is the size of eQVzz/h, for the isotope's tabulated quadrupole moment Q (Stone, IAEA, INDC(NDS)-0833, 2021). A site's number counts its element's sites in the structure's order.", "Spin–orbit coupling is left out, which can move the gradients at and beside In. In our tests it moved some heavy elements' by next to nothing, and Bi's in Bi₂Se₃ by over half."], "caution": "Some of these results are doubtful; see the notes after them.", "structure": {"cell": {"a": 10.168, "b": 4.316, "c": 13.358, "beta": 95.18}, "sites": [["Ba", "2e", 0.0525, 0.25, 0.3419], ["Ba", "2e", 0.6525, 0.25, 0.9075], ["In", "2e", 0.0484, 0.25, 0.9027], ["In", "2e", 0.2628, 0.25, 0.7818], ["In", "2e", 0.4596, 0.25, 0.3364], ["In", "2e", 0.6868, 0.25, 0.467], ["As", "2e", 0.1156, 0.25, 0.104], ["As", "2e", 0.1707, 0.25, 0.5857], ["As", "2e", 0.5854, 0.25, 0.1609], ["As", "2e", 0.7018, 0.25, 0.6679]], "relaxed_in": "r²SCAN+rVV10", "starting_structure": "a guess, made by putting other elements into another crystal's structure, and relaxing or resizing it with learned potentials"}, "values": {"sites": {"Ba1": {"Vzz_1e21_V_per_m2": -5.82, "asymmetry": 0.68, "isotope": "137Ba", "quadrupole_coupling_size_MHz": 33.2, "highest_NQR_line_MHz": 17.9}, "Ba2": {"Vzz_1e21_V_per_m2": 3.31, "asymmetry": 0.84, "isotope": "137Ba", "quadrupole_coupling_size_MHz": 18.9, "highest_NQR_line_MHz": 10.5}, "In1": {"Vzz_1e21_V_per_m2": -10.3, "asymmetry": 0.05, "isotope": "115In", "quadrupole_coupling_size_MHz": 192, "highest_NQR_line_MHz": 32.0}, "In2": {"Vzz_1e21_V_per_m2": -4.7, "asymmetry": 0.92, "isotope": "115In", "quadrupole_coupling_size_MHz": 87.7, "highest_NQR_line_MHz": 13.6}, "In3": {"Vzz_1e21_V_per_m2": -10.8, "asymmetry": 0.38, "isotope": "115In", "quadrupole_coupling_size_MHz": 202, "highest_NQR_line_MHz": 33.3}, "In4": {"Vzz_1e21_V_per_m2": -10.5, "asymmetry": 0.08, "isotope": "115In", "quadrupole_coupling_size_MHz": 196, "highest_NQR_line_MHz": 32.6}, "As1": {"Vzz_1e21_V_per_m2": -4.54, "asymmetry": 0.95, "Vzz_axis": "at 76° to its shortest bond (to In)", "isotope": "75As", "quadrupole_coupling_size_MHz": 34.1, "highest_NQR_line_MHz": 19.4}, "As2": {"Vzz_1e21_V_per_m2": -6.66, "asymmetry": 0.35, "Vzz_axis": "at 87° to its shortest bond (to In)", "isotope": "75As", "quadrupole_coupling_size_MHz": 50.1, "highest_NQR_line_MHz": 25.6}, "As3": {"Vzz_1e21_V_per_m2": -4.5, "asymmetry": 0.98, "isotope": "75As", "quadrupole_coupling_size_MHz": 33.8, "highest_NQR_line_MHz": 19.5}, "As4": {"Vzz_1e21_V_per_m2": -5.18, "asymmetry": 0.78, "Vzz_axis": "at 69° to its shortest bond (to In)", "isotope": "75As", "quadrupole_coupling_size_MHz": 38.9, "highest_NQR_line_MHz": 21.3}}}, "ground_state": {"method": "r²SCAN+rVV10", "program": "dft", "energy_above_hull_meV_per_atom": 0, "magnetic_order": "none"}, "notes_on_the_results": {"notes": ["By Löwdin's projections, As1's p orbital along the axis of Vzz holds 1.33 electrons, and the two across it 1.25 each on average; As2's p orbital along the axis of Vzz holds 1.35 electrons, and the two across it 1.24 each on average; As4's p orbital along the axis of Vzz holds 1.33 electrons, and the two across it 1.23 each on average. These counts move charge from anions to cations, so they compare only between sites with like neighbours, and to about 0.03 electron. In our tests an imbalance of under 0.2 electron followed the gradient poorly.", "Where the asymmetry is near 1, Vzz's sign and axis say little.", "The remaining notes are on the crystal's structure and ground state.", "In r²SCAN+rVV10, a gap as narrow as this crystal's is often half the real one, or less."]}, "run_times": {"this_property": ["r²SCAN+rVV10 single point with electric field gradients (20 atoms, 72 k-points): 24 s on 16 vCPUs (AMD EPYC).", "r²SCAN+rVV10 single point (20 atoms, 72 k-points): 19 s on 16 vCPUs (AMD EPYC).", "Together these used 11 vCPU-minutes."]}}